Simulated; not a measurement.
{"series": "dissociative adsorption, as the face changes (reaction: SbCl₃(g) → SbCl₂* + Cl*; crystal: Ge; cover of the other sites: H)", "what_changes": "the face", "about": "These values are gathered from the members' own records, and the series may have further members that aren't given here. A pair of members is compared in the methods that have both. The methods disagree on it if two put it in opposite orders, each by more than any stated margin, and it's otherwise too close to tell if one is within that margin. Signs are counted likewise. A percentage is null where the mean size is within the margin. Agreement between methods doesn't show that they're right.", "quantities": [{"quantity": "the adsorption energy, in eV", "methods_and_checks": ["Plane-wave PAW DFT on slabs in the DFT code, with no zero-point terms. A learned potential proposed the structures, r²SCAN+rVV10 converged them, and any other method is a single point on those. This sort of step missed our check against measurements. Against 3 measured activation energies of hydrides' and HCl's sticking on Si(001) and Ge(001), with zero-point terms added and the lowest of our mechanisms for each, r²SCAN+rVV10 was off by 0.33 eV on average (98% of their mean size), and too low in each. On the same structures the error was 0.26 eV (77%) in HSE06-D3(BJ), 0.21 eV (62%) in rev-vdW-DF2, 0.19 eV (57%) in RPBE. An apparent activation energy of sticking is only a rough measure of the saddle's energy from the gas. RPBE has no dispersion term, so can put a state that dispersion binds, as it does a large adsorbed molecule, far too high. The methods' agreement is therefore also counted without it. A value “on a cluster” is a hybrid's on the slab, corrected to the named method on a cluster that is cut from it, and so isn't independent of that hybrid's."], "members": [{"member": "(001)-2×1, at the two atoms of one dimer (bare Ge and bare Ge)", "r²SCAN+rVV10": -0.6, "HSE06-D3(BJ)": -0.85, "rev-vdW-DF2": -0.5, "RPBE": 0.3, "ωB97M-V on a cluster": -0.68}, {"member": "(110), at two bonded surface atoms (bare Ge and bare Ge)", "r²SCAN+rVV10": -0.57, "HSE06-D3(BJ)": -0.77, "rev-vdW-DF2": -0.5, "RPBE": 0.29, "ωB97M-V on a cluster": -0.65}], "agreement": {"margin": 0.03, "all methods but RPBE and ωB97M-V on a cluster": {"on_each_member's_sign": {"agree": 2, "disagree": 0}, "on_each_pair's_order": {"agree": 0, "disagree": 0, "too_close_to_tell": 1}}, "all methods": {"on_each_member's_sign": {"agree": 0, "disagree": 2}, "on_each_pair's_order": {"agree": 0, "disagree": 0, "too_close_to_tell": 1}}, "HSE06-D3(BJ) against r²SCAN+rVV10": {"on_each_member's_sign": {"agree": 2, "disagree": 0}, "on_each_pair's_order": {"agree": 0, "disagree": 0, "too_close_to_tell": 1}, "mean_difference": -0.225, "mean_absolute_difference_as_percent_of_the_mean_size": 38.5, "mean_absolute_difference_in_changes_between_members_as_percent_of_their_mean_size": 166.7}, "rev-vdW-DF2 against r²SCAN+rVV10": {"on_each_member's_sign": {"agree": 2, "disagree": 0}, "on_each_pair's_order": {"agree": 0, "disagree": 0, "too_close_to_tell": 1}, "mean_difference": 0.085, "mean_absolute_difference_as_percent_of_the_mean_size": 14.5, "mean_absolute_difference_in_changes_between_members_as_percent_of_their_mean_size": 100.0}, "RPBE against r²SCAN+rVV10": {"on_each_member's_sign": {"agree": 0, "disagree": 2}, "on_each_pair's_order": {"agree": 0, "disagree": 0, "too_close_to_tell": 1}, "mean_difference": 0.88, "mean_absolute_difference_as_percent_of_the_mean_size": 150.4, "mean_absolute_difference_in_changes_between_members_as_percent_of_their_mean_size": 133.3}, "ωB97M-V on a cluster against r²SCAN+rVV10": {"on_each_member's_sign": {"agree": 2, "disagree": 0}, "on_each_pair's_order": {"agree": 0, "disagree": 0, "too_close_to_tell": 1}, "mean_difference": -0.08, "mean_absolute_difference_as_percent_of_the_mean_size": 13.7, "mean_absolute_difference_in_changes_between_members_as_percent_of_their_mean_size": 0.0}}}, {"quantity": "the reaction energy, in eV", "methods_and_checks": ["Plane-wave PAW DFT on slabs in the DFT code, with no zero-point terms. A learned potential proposed the structures, r²SCAN+rVV10 converged them, and any other method is a single point on those. This sort of step missed our check against measurements. Against 3 measured activation energies of hydrides' and HCl's sticking on Si(001) and Ge(001), with zero-point terms added and the lowest of our mechanisms for each, r²SCAN+rVV10 was off by 0.33 eV on average (98% of their mean size), and too low in each. On the same structures the error was 0.26 eV (77%) in HSE06-D3(BJ), 0.21 eV (62%) in rev-vdW-DF2, 0.19 eV (57%) in RPBE. An apparent activation energy of sticking is only a rough measure of the saddle's energy from the gas. RPBE has no dispersion term, so can put a state that dispersion binds, as it does a large adsorbed molecule, far too high. The methods' agreement is therefore also counted without it. A value “on a cluster” is a hybrid's on the slab, corrected to the named method on a cluster that is cut from it, and so isn't independent of that hybrid's."], "members": [{"member": "(001)-2×1, at the two atoms of one dimer (bare Ge and bare Ge)", "r²SCAN+rVV10": -2.22, "HSE06-D3(BJ)": -2.48, "rev-vdW-DF2": -1.83, "RPBE": -0.98, "ωB97M-V on a cluster": -2.41}, {"member": "(110), at two bonded surface atoms (bare Ge and bare Ge)", "r²SCAN+rVV10": -2.17, "HSE06-D3(BJ)": -2.47, "rev-vdW-DF2": -1.79, "RPBE": -0.86}], "agreement": {"margin": 0.03, "all methods but RPBE and ωB97M-V on a cluster": {"on_each_member's_sign": {"agree": 2, "disagree": 0}, "on_each_pair's_order": {"agree": 0, "disagree": 0, "too_close_to_tell": 1}}, "all methods": {"on_each_member's_sign": {"agree": 2, "disagree": 0}, "on_each_pair's_order": {"agree": 0, "disagree": 0, "too_close_to_tell": 1}}, "HSE06-D3(BJ) against r²SCAN+rVV10": {"on_each_member's_sign": {"agree": 2, "disagree": 0}, "on_each_pair's_order": {"agree": 0, "disagree": 0, "too_close_to_tell": 1}, "mean_difference": -0.28, "mean_absolute_difference_as_percent_of_the_mean_size": 12.8, "mean_absolute_difference_in_changes_between_members_as_percent_of_their_mean_size": 80.0}, "rev-vdW-DF2 against r²SCAN+rVV10": {"on_each_member's_sign": {"agree": 2, "disagree": 0}, "on_each_pair's_order": {"agree": 1, "disagree": 0}, "mean_difference": 0.385, "mean_absolute_difference_as_percent_of_the_mean_size": 17.5, "mean_absolute_difference_in_changes_between_members_as_percent_of_their_mean_size": 20.0}, "RPBE against r²SCAN+rVV10": {"on_each_member's_sign": {"agree": 2, "disagree": 0}, "on_each_pair's_order": {"agree": 1, "disagree": 0}, "mean_difference": 1.28, "mean_absolute_difference_as_percent_of_the_mean_size": 58.1, "mean_absolute_difference_in_changes_between_members_as_percent_of_their_mean_size": 140.0}}}]}